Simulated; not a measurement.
{"formula": "C12H24CaCl2N6O7", "space_group": "C2", "property": "large polarons", "method": {"name": "r²SCAN+rVV10, by Fröhlich's model and Feynman's solution of it, from the band masses, the Born charges and the vibrations at Γ, with the response to a field in r²SCAN", "program": "dft", "known_error": "In our tests on six simple semiconductors and halides, the electrons' coupling lay within 20% of the value that follows from measurements in five (listed by Devreese, arXiv:cond-mat/0004497) and was half of it in CuCl (whose measured phonon we took from memory), and holes, edges of d or f bands and compounds of Pb, Bi or Po weren't tested."}, "notes": ["Masses are in electron masses, at the polar phonons' energy from each band edge, and α is the Fröhlich coupling. The model leaves out short-range forces, which can trap a carrier whatever its α.", "Here k is in the reciprocal vectors of the cell that is given.", "The remaining notes are on the crystal's structure and ground state.", "The gap in r²SCAN+rVV10 is typically 20 to 30% too narrow, by our tests."], "caution": "Some of these results are doubtful; see the notes after them.", "structure": {"cell": {"a": 20.561, "b": 5.013, "c": 10.651, "beta": 115.81}, "sites": [["Ca", "2a", 0, 0.0121, 0], ["C", "4c", 0.0766, 0.517, 0.9199], ["C", "4c", 0.1001, 0.3854, 0.8168], ["C", "4c", 0.1806, 0.3201, 0.8939], ["C", "4c", 0.2122, 0.1959, 0.8061], ["C", "4c", 0.2255, 0.9084, 0.6684], ["C", "4c", 0.2278, 0.7715, 0.21], ["O", "2b", 0, 0.9851, 0.5], ["O", "4c", 0.064, 0.763, 0.9063], ["O", "4c", 0.0743, 0.3689, 0.0126], ["O", "4c", 0.0872, 0.9511, 0.2351], ["N", "4c", 0.0858, 0.5665, 0.6979], ["N", "4c", 0.1836, 0.9678, 0.7298], ["N", "4c", 0.2205, 0.5866, 0.2977], ["H", "4c", 0.0324, 0.1024, 0.4816], ["H", "4c", 0.0339, 0.6364, 0.6564], ["H", "4c", 0.0692, 0.2021, 0.7764], ["H", "4c", 0.0779, 0.8033, 0.2846], ["H", "4c", 0.0941, 0.1069, 0.2951], ["H", "4c", 0.0928, 0.4735, 0.6183], ["H", "4c", 0.1208, 0.7352, 0.7238], ["H", "4c", 0.1793, 0.5769, 0.3261], ["H", "4c", 0.1856, 0.1873, 0.9791], ["H", "4c", 0.1898, 0.9322, 0.1671], ["H", "4c", 0.2101, 0.5024, 0.9412], ["H", "4c", 0.2182, 0.7405, 0.6002], ["Cl", "4c", 0.0919, 0.4408, 0.4113]], "relaxed_in": "r²SCAN+rVV10", "starting_structure": "a measured one from the Crystallography Open Database"}, "values": {"electron_frohlich_coupling": null, "electron_polaron_binding_meV": null, "electron_polaron_mass_m_e": null, "hole_frohlich_coupling": null, "hole_polaron_binding_meV": null, "hole_polaron_mass_m_e": null, "mean_longitudinal_polar_phonon_meV": null}, "ground_state": {"method": "r²SCAN+rVV10", "program": "dft", "energy_above_hull_meV_per_atom": 126, "magnetic_order": "none"}, "notes_on_the_results": {"notes": ["A polar vibration is so soft that the coupling depends on small errors in the forces. The lowest polar one lies at 22 cm⁻¹, and its kinetic energy is 45% O, 25% C and 14% N. Adding (2.5 meV)² to the square of each vibration's energy changes the coupling by more than our limit of 8%.", "ε∞ is 2.55 and ε₀ is too large to be sure of, and 1/ε∞ − 1/ε₀, as a mean over directions, is 0.197. The longitudinal polar modes that screen most lie between 7 and 141 meV. One mean stands for them only roughly. Of all this, only ε∞ counts as a value.", "Electrons, at a point near k = (0.46, 0, −0.12): the conductivity mass is 2.6, and α uses ⟨√m⟩² = 3.0. Summed over the polar modes, α is 8.96, and with a mean phonon of 29 meV the length √(ħ/2mω) is 6.7 Å. The polaron is bound by 326 meV, and its mass is 340. With the band's anisotropy, the coupling is taken to add to the polaron's mass as α = 10.30 would in a round band. By direction and band, the masses run from about 1.7 to 10 or more, so one mass stands for them only roughly. The polaron's binding and mass are unsure, since so strongly coupled a carrier may well trap itself and hop, which a large polaron's model doesn't describe. None of these numbers for the electrons counts as a value, since they rest on that soft vibration, and since in r²SCAN+rVV10 another valley at a point near k = (0.99, 0.45, 0), or a flat stretch of the band, lies within 0.05 eV of their edge, and the model leaves that out.", "Holes, at the zone-boundary point k = (0.5, 0.5, 0): their bands are flat in some direction, so they have no mass, and the model doesn't apply.", "The lowest vibration at Γ, at 22 cm⁻¹, is too near zero to tell whether the crystal would distort."]}, "run_times": {"this_property": ["r²SCAN+rVV10 finite-difference Γ-point phonons with their ground state (52 atoms, 24 k-points): 25 min on 16 vCPUs (Intel Xeon).", "r²SCAN DFPT permittivity and Born charges with their ground state (52 atoms, 24 k-points, further k-points of its own for the field's response): 36 s on 16 vCPUs (Intel Xeon).", "r²SCAN+rVV10 single point with band energies, 4 runs (52 atoms, 24 k-points): from 28 s (bands at 30 k-points) to 73 s (bands at 196 k-points) on 16 vCPUs (Intel Xeon), summing to 3.3 min.", "Together these used 7.8 vCPU-hours."]}}